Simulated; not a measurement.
{"material": "amorphous SiO₂/largely crystalline HfO₂ with an oxide layer of 75% Sr and 25% Ta", "family": "dipole layers between amorphous silica and largely crystalline hafnia", "design": {"dopant": "Sr", "codopant": "Ta", "share": 25}, "added_cations_1e14_per_cm2": {"Sr": 5.44, "Ta": 1.81}, "method": "Learned potentials made this structure. NEP89 quenched the two films, and PET-MAD relaxed them, and then, with every mass set to 25 u, melted the middle of the stack at 5000 K, held it at 3200 K for 4.5 ps, cooled it to 1400 K in 9 ps and then to 100 K, and relaxed it. r²SCAN at 500 eV (PAW, Γ point, dipole correction) then relaxed it for up to 12 steps, towards 0.12 eV/Å. Atoms tagged 0 stayed where the potentials put them, and those tagged 2 moved as one body. The undoped stacks' and crystalline oxides' values were calculated beforehand in the DFT code, with the same PAW files. A threshold shift is the vacuum step of a blank, which is the same stack with a layer of HfO₂, less this stack's.", "check_against_measurements": "This method missed its check: for six elements, differences between mean shifts were 0.32 V off, where 0.25 was allowed and predicting no change gives 0.44. That supports a large change's direction, and not its size. The other quantities are unchecked. Measured with Sr alone, in other stacks: the most negative of five caps of unknown dose (Kirsch et al., Applied Physics Letters, 2008), whose shifts were 0.25 to 0.6 V in size (Sivasubramani et al., VLSI Symposium 2007).", "limits": "There is no silicon channel, gate metal or fixed charge, and the layer was put at the interface by hand. The potentials have no explicit long-range electrostatics. PET-MAD's energies favour large dipoles more than r²SCAN's do, so it probably exaggerates differences between layers. The slab's free faces can set its gap. The melt's height is fixed by an assumed volume for each oxide, which the added thickness mostly repeats.", "note": "This is one small glass. Its step scatters from glass to glass by 0.6 to 1.2 V, depending on the layer, so only the mean of many is a prediction. A state's shares are as the DFT code divides it among the atoms, and another division would give other shares.", "zero_of_the_shifts": "The blank only adds HfO₂ to HfO₂, which should shift nothing, yet its vacuum step lies 0.26 ± 0.05 V from that of the stack with no layer, for an unknown cause. So the zero of these shifts is unsure by about that much, and those from the blank were mostly more negative than the measured ones.", "threshold_shift_of_all_cells_V": {"mean": -0.908, "standard_error": 0.078, "cells": 128, "mean_from_the_stack_with_no_layer": -0.643}, "r2SCAN": {"vacuum_step_hafnia_less_silica_eV": -1.825, "slab_gap_eV": 3.356, "highest_filled_state_shares": {"O": 0.94, "Si": 0.04, "Hf": 0.0, "Sr": 0.02, "Ta": 0.0}, "lowest_empty_state_shares": {"O": 0.38, "Si": 0.0, "Hf": 0.53, "Sr": 0.01, "Ta": 0.08}, "threshold_shift_V": 0.68, "largest_force_left_eV_per_angstrom": 0.067, "dopants": {"Sr": {"effective_coordination_number": 5.33, "oxygen_bond_angstrom": 2.572, "share_of_its_oxygens_on_Si": 0.37, "share_of_its_oxygens_on_Hf": 0.74}, "Ta": {"effective_coordination_number": 4.63, "oxygen_bond_angstrom": 1.91, "share_of_its_oxygens_on_Si": 0.0, "share_of_its_oxygens_on_Hf": 0.8}}, "Si_O_Si_bridges": 40, "oxygens_on_one_Si": 16, "O_O_bonds": 0}, "structure_from_the_learned_potentials": {"cell_angstrom": [10.5, 10.5, 29.0], "elements": "O O O O O O O O O Si O O Si Si O Si Si Si O O O O O O O Si O O O O O Si O O O O O O O O O O Si Si Si O Si O O O Si O O O Si Si O O Si Si Si O Si O Si Si O O Si O Si Si O Hf O O Hf Hf Hf O O Hf Hf O O O O Hf O O O O Hf Hf Hf Hf Hf O O O O Hf Hf O O O Hf O Hf O O O Hf Hf O O Hf O O Hf O Hf O O O Hf Hf O O O O O O Hf O O O O O O O O O O Sr O O Sr O O O Sr O O O Sr O Sr O Sr Ta O Ta", "tags": "0110111011010100010100100010011100100001110011011111110100010000010011112111221212211112112211111122211222221222112122222212122111112212221211111111111111111111111", "positions_angstrom": [[2.528, 2.356, 7.647], [2.937, 8.17, 10.53], [0.3, 8.887, 10.258], [9.384, 2.866, 5.374], [0.349, 3.423, 14.453], [10.288, 5.698, 15.608], [6.93, 2.446, 12.932], [5.701, 1.542, 8.032], [3.998, 2.021, 10.108], [2.863, 6.864, 9.534], [9.777, 0.232, 5.644], [2.092, 5.697, 10.256], [1.121, 2.605, 8.421], [10.215, 1.7, 11.028], [4.651, 5.591, 5.104], [5.046, 5.304, 8.258], [5.757, 1.38, 6.419], [9.473, 9.577, 9.657], [10.267, 6.33, 7.459], [4.526, 0.511, 12.088], [6.161, 8.542, 7.762], [0.676, 4.146, 8.264], [3.689, 10.105, 16.66], [8.3, 8.687, 6.092], [2.06, 7.514, 8.245], [2.782, 2.344, 6.028], [0.189, 1.168, 12.471], [6.246, 7.569, 5.319], [6.214, 5.723, 7.226], [9.117, 2.865, 11.313], [7.003, 6.641, 9.742], [7.511, 3.022, 11.496], [2.756, 3.814, 5.34], [6.211, 10.37, 5.945], [9.339, 0.501, 10.396], [10.495, 1.789, 7.579], [9.468, 9.701, 8.098], [2.093, 6.323, 5.935], [4.251, 1.66, 5.806], [5.448, 1.01, 14.605], [0.896, 2.204, 9.998], [8.824, 6.725, 11.913], [6.706, 8.83, 6.265], [8.045, 3.649, 5.96], [1.714, 9.025, 11.133], [6.662, 2.162, 10.402], [3.29, 5.213, 5.923], [7.24, 10.282, 13.068], [2.222, 0.074, 10.982], [4.447, 6.532, 9.155], [3.282, 1.238, 11.357], [5.466, 3.99, 9.084], [5.638, 8.885, 10.346], [7.251, 4.611, 11.375], [1.117, 7.121, 6.974], [6.942, 1.137, 13.985], [1.428, 1.684, 5.379], [7.371, 4.934, 5.132], [9.78, 4.975, 8.226], [9.815, 4.101, 15.487], [6.162, 5.963, 5.621], [6.855, 2.518, 5.984], [9.676, 9.382, 6.527], [8.59, 4.231, 7.4], [10.389, 1.69, 5.948], [6.674, 8.196, 9.326], [3.717, 4.89, 7.453], [0.492, 8.458, 6.282], [8.099, 5.905, 10.747], [9.26, 5.298, 9.728], [5.415, 2.407, 9.379], [0.254, 6.476, 16.985], [3.563, 9.086, 23.896], [5.254, 0.6, 19.499], [2.926, 2.154, 15.318], [2.882, 7.965, 18.979], [1.814, 2.685, 23.466], [1.815, 7.934, 23.463], [1.667, 9.56, 19.638], [7.066, 6.645, 23.832], [3.391, 0.083, 20.229], [3.564, 5.27, 22.365], [5.315, 7.933, 23.464], [0.537, 8.013, 16.647], [10.486, 5.42, 20.2], [8.931, 0.253, 17.908], [7.66, 5.45, 20.032], [0.068, 0.02, 22.365], [10.119, 2.815, 19.609], [3.312, 5.066, 20.128], [0.062, 3.835, 23.889], [5.313, 9.4, 22.076], [10.36, 9.893, 16.676], [4.446, 1.439, 16.389], [4.152, 8.429, 17.387], [1.363, 1.793, 14.081], [8.916, 1.235, 19.708], [7.107, 0.367, 20.26], [0.065, 6.646, 23.832], [3.566, 1.395, 23.838], [1.815, 4.149, 22.074], [9.019, 7.123, 19.868], [5.596, 9.462, 12.182], [8.817, 9.404, 22.072], [1.817, 1.423, 21.884], [8.818, 6.675, 21.878], [8.814, 2.683, 23.459], [0.065, 9.087, 23.89], [7.48, 2.799, 16.615], [7.062, 3.834, 23.885], [5.311, 1.421, 21.878], [7.066, 1.394, 23.829], [8.973, 4.306, 18.824], [1.838, 6.32, 19.668], [5.314, 6.672, 21.88], [5.422, 9.278, 18.78], [5.313, 2.684, 23.459], [8.814, 4.152, 22.071], [8.82, 1.424, 21.876], [0.064, 5.269, 22.364], [1.817, 6.671, 21.88], [7.065, 0.018, 22.363], [6.072, 8.169, 16.636], [3.565, 3.836, 23.891], [5.593, 3.135, 16.214], [7.064, 5.269, 22.364], [3.565, 0.018, 22.369], [0.073, 0.134, 20.316], [1.436, 5.731, 17.796], [2.928, 5.5, 13.502], [4.656, 8.165, 13.278], [1.27, 10.46, 17.984], [1.817, 9.398, 22.072], [8.816, 7.936, 23.46], [7.93, 8.473, 18.983], [3.564, 6.644, 23.836], [0.065, 1.394, 23.835], [5.312, 4.15, 22.069], [7.382, 4.691, 17.469], [7.065, 9.085, 23.889], [4.291, 2.087, 18.502], [0.386, 7.965, 19.825], [8.0, 1.369, 15.161], [9.416, 6.308, 17.965], [0.798, 5.888, 12.132], [6.322, 0.708, 17.433], [3.484, 7.105, 16.023], [2.008, 2.587, 19.726], [8.274, 4.067, 15.034], [9.737, 3.44, 16.985], [0.452, 0.227, 15.001], [5.541, 4.34, 19.034], [2.683, 2.222, 12.511], [8.073, 8.846, 9.915], [8.504, 8.965, 16.149], [4.602, 3.443, 13.761], [1.273, 8.472, 12.572], [7.539, 6.345, 15.732], [5.532, 5.653, 14.501], [9.648, 9.422, 13.128], [4.057, 6.687, 14.295], [7.653, 2.663, 18.813], [7.239, 9.448, 17.524]]}, "structure_after_r2SCAN": {"cell_angstrom": [10.5, 10.5, 29.0], "elements": "O O O O O O O O O Si O O Si Si O Si Si Si O O O O O O O Si O O O O O Si O O O O O O O O O O Si Si Si O Si O O O Si O O O Si Si O O Si Si Si O Si O Si Si O O Si O Si Si O Hf O O Hf Hf Hf O O Hf Hf O O O O Hf O O O O Hf Hf Hf Hf Hf O O O O Hf Hf O O O Hf O Hf O O O Hf Hf O O Hf O O Hf O Hf O O O Hf Hf O O O O O O Hf O O O O O O O O O O Sr O O Sr O O O Sr O O O Sr O Sr O Sr Ta O Ta", "tags": "0110111011010100010100100010011100100001110011011111110100010000010011112111221212211112112211111122211222221222112122222212122111112212221211111111111111111111111", "positions_angstrom": [[2.528, 2.356, 7.647], [2.918, 8.155, 10.529], [0.3, 8.922, 10.271], [9.384, 2.866, 5.374], [0.622, 3.658, 14.186], [10.536, 5.882, 15.36], [7.04, 2.522, 12.839], [5.701, 1.542, 8.032], [4.044, 2.017, 10.04], [2.85, 6.85, 9.536], [9.777, 0.232, 5.644], [2.077, 5.691, 10.267], [1.121, 2.605, 8.421], [10.268, 1.751, 11.004], [4.651, 5.591, 5.104], [5.046, 5.304, 8.258], [5.757, 1.38, 6.419], [9.473, 9.615, 9.666], [10.267, 6.33, 7.459], [4.618, 0.54, 12.027], [6.161, 8.542, 7.762], [0.676, 4.146, 8.264], [3.996, 10.222, 16.482], [8.3, 8.687, 6.092], [2.06, 7.514, 8.245], [2.782, 2.344, 6.028], [0.27, 1.288, 12.454], [6.246, 7.569, 5.319], [6.214, 5.723, 7.226], [9.185, 2.942, 11.215], [7.048, 6.69, 9.724], [7.586, 3.079, 11.398], [2.756, 3.814, 5.34], [6.211, 10.37, 5.945], [9.388, 0.548, 10.393], [10.495, 1.789, 7.579], [9.468, 9.701, 8.098], [2.093, 6.323, 5.935], [4.251, 1.66, 5.806], [5.628, 1.085, 14.488], [0.967, 2.202, 9.989], [8.817, 6.738, 11.941], [6.706, 8.83, 6.265], [8.045, 3.649, 5.96], [1.726, 9.04, 11.131], [6.73, 2.186, 10.342], [3.29, 5.213, 5.923], [7.391, 10.357, 12.95], [2.276, 0.08, 10.976], [4.438, 6.511, 9.173], [3.363, 1.232, 11.285], [5.495, 4.008, 9.085], [5.588, 8.873, 10.3], [7.255, 4.652, 11.322], [1.117, 7.121, 6.974], [7.104, 1.21, 13.853], [1.428, 1.684, 5.379], [7.371, 4.934, 5.132], [9.78, 4.975, 8.226], [10.08, 4.276, 15.246], [6.162, 5.963, 5.621], [6.855, 2.518, 5.984], [9.676, 9.382, 6.527], [8.59, 4.231, 7.4], [10.389, 1.69, 5.948], [6.68, 8.228, 9.318], [3.717, 4.89, 7.453], [0.492, 8.458, 6.282], [8.125, 5.946, 10.736], [9.272, 5.333, 9.719], [5.46, 2.426, 9.351], [0.554, 6.611, 16.749], [3.911, 9.252, 23.648], [5.611, 0.743, 19.259], [3.135, 2.33, 15.19], [3.216, 8.121, 18.77], [2.162, 2.852, 23.218], [2.163, 8.101, 23.215], [2.023, 9.714, 19.435], [7.414, 6.812, 23.584], [3.751, 0.222, 19.994], [3.912, 5.437, 22.117], [5.663, 8.1, 23.216], [0.894, 8.142, 16.442], [10.818, 5.584, 19.961], [9.253, 0.419, 17.668], [7.987, 5.607, 19.79], [0.416, 0.187, 22.117], [10.442, 2.979, 19.352], [3.642, 5.238, 19.882], [0.41, 4.002, 23.641], [5.661, 9.567, 21.828], [10.72, 10.017, 16.539], [4.664, 1.597, 16.226], [4.522, 8.572, 17.206], [1.566, 1.962, 13.955], [9.257, 1.395, 19.467], [7.459, 0.526, 20.024], [0.413, 6.813, 23.584], [3.914, 1.562, 23.59], [2.163, 4.316, 21.826], [9.359, 7.286, 19.625], [5.736, 9.528, 12.097], [9.165, 9.571, 21.824], [2.165, 1.59, 21.636], [9.166, 6.842, 21.63], [9.162, 2.85, 23.21], [0.413, 9.254, 23.642], [7.749, 2.944, 16.386], [7.41, 4.001, 23.637], [5.659, 1.588, 21.63], [7.414, 1.561, 23.581], [9.284, 4.466, 18.573], [2.162, 6.478, 19.407], [5.662, 6.839, 21.632], [5.798, 9.397, 18.573], [5.661, 2.851, 23.211], [9.162, 4.319, 21.823], [9.168, 1.591, 21.628], [0.412, 5.436, 22.116], [2.165, 6.838, 21.632], [7.413, 0.184, 22.115], [6.417, 8.346, 16.365], [3.913, 4.004, 23.643], [5.864, 3.263, 16.003], [7.412, 5.436, 22.115], [3.913, 0.186, 22.121], [0.398, 0.287, 20.075], [1.724, 5.838, 17.555], [3.078, 5.597, 13.454], [4.785, 8.31, 13.256], [1.629, 10.648, 17.803], [2.165, 9.565, 21.824], [9.164, 8.103, 23.212], [8.301, 8.639, 18.707], [3.912, 6.811, 23.587], [0.413, 1.562, 23.587], [5.66, 4.317, 21.821], [7.69, 4.863, 17.195], [7.413, 9.252, 23.641], [4.602, 2.245, 18.302], [0.719, 8.122, 19.585], [8.222, 1.459, 14.969], [9.73, 6.461, 17.735], [0.869, 5.943, 12.204], [6.626, 0.851, 17.242], [3.862, 7.105, 16.001], [2.34, 2.777, 19.475], [8.55, 4.187, 14.779], [10.048, 3.606, 16.731], [0.745, 0.396, 14.907], [5.842, 4.552, 18.743], [2.817, 2.292, 12.392], [8.038, 8.945, 9.947], [8.858, 9.134, 15.865], [4.765, 3.57, 13.54], [1.293, 8.524, 12.584], [7.787, 6.477, 15.356], [5.746, 5.745, 14.24], [9.758, 9.604, 13.238], [4.251, 6.766, 14.204], [7.973, 2.823, 18.56], [7.585, 9.611, 17.26]]}, "run_times": ["melt and quench of 2 cells with the learned potential PET-MAD, 64 runs (163 atoms): 2,571 to 5,003 s each on 4 vCPUs (AMD EPYC, Intel Xeon).", "r²SCAN relaxation, 128 runs (163 atoms): 130 to 856 s each on 16 vCPUs (AMD EPYC, Intel Xeon).", "HSE06 single point, 4 runs (163 atoms): 419 to 709 s each on 16 vCPUs (AMD EPYC, Intel Xeon)."]}